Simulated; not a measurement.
{"series": "Guests making the same hops into vacancies of amorphous MoN, in which only the guest changes", "guest": "Zr", "host": "amorphous MoN", "what": "One Zr atom on a site of Mo, hopping into a vacancy of that site's element beside it. A real glass needn't diffuse by vacancies, which can close up, above all when it's warm.", "method": "Plane-wave PAW DFT in our DFT code, in neutral cells at the host's own lattice, with a Gaussian smearing of 0.1 eV and no vibrational terms. r²SCAN relaxed the atoms to about 0.025 eV/Å, and ran climbing-image elastic bands to 0.06, at the one k-point (¼, ¼, ¼) and without the program's default test that a top has only one unstable direction. Its energies are single points with a search for lower electronic states, on a shifted 2×2×2 mesh, with a smooth cutoff centred on 510 eV, and are extrapolated to no smearing. PBEsol and RPBE have the same structures, scaled to the host's volume in that functional, with no relaxation or search of their own, so a very low barrier can come out negative. They start from r²SCAN's state, or for a foreign guest from V to Ni afresh, with a moment on it.", "search": "The learned potential PET-MAD-S 1.6 tried 24 random vacancies, each with up to three of its nearest like atoms. 24 stayed open at both ends of a hop with a barrier, and each took its easiest such hop. r²SCAN ran 12 of them for the host's own atom, and these are among those that it confirmed. So they aren't a fair sample of all its sites, and probably favour that atom over a guest. A guest starts from that atom's band. The potential also relaxed three bowed paths for it, and r²SCAN ran the lowest that went another way, if that was about as low. Other neighbours' hops, and the vacancy's way back round the guest, weren't tried.", "definitions": "The substitution energy is that of exchanging a host atom for the guest, with both elements as reservoirs. It and the binding count from any lower state to which the host relaxed once its atom was put back (host_settled_by_eV). A vacancy's formation energy is against its own element too. The binding is positive where the guest makes the vacancy cheaper to form. The barrier is the path's top over its start. The activation over the host's own atom is the guest's barrier, less that atom's on the same hop and less the binding. An element's reference is its crystal, relaxed in each functional: hexagonal close-packed Zr; body-centred cubic Mo. A rate is (kT/h) exp(−barrier/kT), with that prefactor assumed, for a guest that is already at the start. It ignores the hop back, and so is no rate of diffusion. Neighbours lie within 0.45 Å of the sum of the two covalent radii. Charges and volumes are Bader's, and are null where the program warned of unstable basins at or beside the guest, and for Be, whose charges proved erratic. Moments are Hirshfeld's, and in a host that is otherwise no magnet a small one on the cell alone may be an artefact. atoms_near lists those within 3.6 Å of the guest, by their x, y and z from it in Å. band is at the one k-point, and gives each image's distance of the guest from its start in Å, and its energy in eV. Of the other bands, an unfinished one was usually stopped as too high, so its top is no saddle, and one to no well ends under 0.05 eV below its top. band's_warnings are the program's own codes. estimated_change_at_a_relaxed_volume_eV comes from the pressures and the bulk modulus, and isn't included in any value.", "lab_check": "This sort of host hasn't been checked. In metallic glasses, changes between guests in the main method's mean activation over the host's own atom missed those in measured activation energies of diffusion by 105% of their size.", "known_errors": "Sites differ, and one guest's barriers in one host scatter by a median 60% of their mean. A missed path leaves a barrier too high. Twice as many bowed paths from another seed moved 48 barriers by a mean of 0.000 eV (0.0% of their mean size). Going from the one k-point to the mesh moved 1309 barriers of voids and vacancies by a mean of 0.05 eV (5% of their mean size), and a 3×3×3 mesh then moved 16 voids' barriers by a mean of 0.02 eV (1% of their mean size). VASP's r²SCAN, on the same structures, differed from 23 barriers by a mean of 0.005 eV (0.5% of their mean size). The test of a top's order left 13 voids' barriers unchanged, 12 of them in metallic glasses. Three more, in trial cells of nitrides, gave no comparison, as the repeat found a lower start. No larger cell was tried.", "the_host": {"cells": "3 periodic cells with no surface, chosen from four or five for a low energy and no strong Bragg peak, though so small a cell can be partly ordered or demixed. Learned potentials quenched them from the melt (NEP89, under 1 GPa, at about 400 K/ps; PET-MAD-S 1.6 at about 200 K/ps), with springs to keep hot anions from pairing. The learned PET-MAD-S 1.6 annealed each briefly and kept whichever of 430 or more local disturbances, swaps of unlike atoms among them, lowered it, and r²SCAN relaxed it to about zero stress. Such a glass can still settle further, and a deposited film can be more porous, less pure or crystalline.", "atoms_in_a_cell": {"Mo": 56, "N": 56}, "in_r²SCAN_without_spin": {"density_g_cm3": 7.95, "one_cell's_rough_bulk_modulus_GPa": 240, "states_at_the_Fermi_level_per_eV_and_atom": 0.39, "mean_Bader_charges_e": {"Mo": 1.4, "N": -1.4}}}, "over_the_hops": {"on_Mo_sites": {"substitution_energy_eV": {"count": 4, "mean": {"r²SCAN": -1.98, "PBEsol": -1.85, "RPBE": -1.82}, "r²SCAN's_range": [-2.3, -1.51], "r²SCAN's_standard_error": 0.18, "methods'_agreement_beyond_0.05_eV": {"on_each_member's_sign": {"agree": 4, "disagree": 0}, "on_each_pair's_order": {"agree": 5, "disagree": 1}}}, "binding_to_the_vacancy_eV": {"count": 3, "mean": {"r²SCAN": 0.62, "RPBE": 0.38}, "r²SCAN's_range": [0.33, 1.05], "r²SCAN's_standard_error": 0.22, "methods'_agreement_beyond_0.05_eV": {"on_each_member's_sign": {"agree": 2, "disagree": 0, "too_close_to_tell": 1}, "on_each_pair's_order": {"agree": 3, "disagree": 0}}}, "barrier_eV": {"count": 4, "mean": {"r²SCAN": 0.73, "PBEsol": 0.75, "RPBE": 0.66}, "r²SCAN's_range": [0.47, 0.92], "r²SCAN's_standard_error": 0.09, "methods'_agreement_beyond_0.05_eV": {"on_each_member's_sign": {"agree": 4, "disagree": 0}, "on_each_pair's_order": {"agree": 5, "disagree": 0, "too_close_to_tell": 1}}}, "activation_over_the_host's_own_atom_eV": {"count": 3, "mean": {"r²SCAN": -1.0, "PBEsol": -0.95, "RPBE": -0.85}, "r²SCAN's_range": [-1.3, -0.7], "r²SCAN's_standard_error": 0.17, "methods'_agreement_beyond_0.05_eV": {"on_each_member's_sign": {"agree": 3, "disagree": 0}, "on_each_pair's_order": {"agree": 3, "disagree": 0}}}}}, "hops": [{"hop": 1, "cell": 1, "between_sites_of": "Mo", "doubts": ["Some of these results are doubtful; see the notes after them."], "barrier_eV": {"r²SCAN": 0.75, "PBEsol": 0.71, "RPBE": 0.71}, "end_over_start_eV": {"r²SCAN": -0.91, "PBEsol": -0.92, "RPBE": -0.98}, "substitution_energy_eV": {"r²SCAN": -1.51, "PBEsol": -1.41, "RPBE": -1.34}, "binding_to_the_vacancy_eV": {"r²SCAN": 0.48, "PBEsol": 0.37, "RPBE": 0.24}, "activation_over_the_host's_own_atom_eV": {"r²SCAN": -0.7, "PBEsol": -0.73, "RPBE": -0.64}, "barrier_of_the_host's_own_atom_eV": {"r²SCAN": 0.97, "PBEsol": 1.08, "RPBE": 1.12}, "vacancy's_formation_energy_with_no_guest_eV": {"PBEsol": 2.92, "RPBE": 2.32}, "log10_of_the_hop's_rate_per_s": {"100 °C": {"r²SCAN": 2.8, "PBEsol": 3.2, "RPBE": 3.3, "spread": 0.5}, "400 °C": {"r²SCAN": 7.6, "PBEsol": 7.8, "RPBE": 7.8, "spread": 0.2}}, "in_r²SCAN": {"with_no_vacancy": {"distance_from_the_site_Å": 0.1, "neighbours": {"Mo": {"count": 12, "shortest_Å": 2.85, "mean_Å": 3.12}, "N": {"count": 4, "shortest_Å": 2.09, "mean_Å": 2.17}}, "charge_e": 1.83, "volume_Å³": 11.3, "moment_μB": 0.0}, "at_the_start": {"neighbours": {"Mo": {"count": 11, "shortest_Å": 2.78, "mean_Å": 3.15}, "N": {"count": 5, "shortest_Å": 2.2, "mean_Å": 2.28}}, "charge_e": 1.92, "volume_Å³": 11.8, "moment_μB": 0.0}, "at_the_top": {"neighbours": {"Mo": {"count": 9, "shortest_Å": 2.72, "mean_Å": 3.17}, "N": {"count": 4, "shortest_Å": 2.09, "mean_Å": 2.17}}, "charge_e": 1.99, "volume_Å³": 12.0, "moment_μB": 0.0, "atoms_near": "N 0.93 1.16 1.46; N 1.21 0.76 -1.61; N -1.69 0.34 -1.33; N 0.83 -1.99 0.68; Mo 1.07 -0.87 2.35; Mo 2.51 1.45 0.17; Mo -2.36 -1.59 -0.68; Mo -0.51 0.53 -2.86; Mo -1.78 -0.97 2.22; N -0.80 2.95 0.04; N -3.06 -0.02 0.85; N -1.01 -2.83 -1.34; Mo 2.74 -1.90 0.11; N 1.94 -2.00 -1.92; Mo -2.84 1.97 -0.51; Mo -0.39 1.59 3.10; N -1.89 -2.73 1.20"}, "moving_most_across_the_top": "the guest", "at_the_end": {"neighbours": {"Mo": {"count": 10, "shortest_Å": 2.98, "mean_Å": 3.11}, "N": {"count": 5, "shortest_Å": 2.12, "mean_Å": 2.31}}, "charge_e": 1.95, "volume_Å³": 12.1, "moment_μB": 0.0}, "jump_Å": 2.4, "neighbours_left_behind": 9, "other_atoms_that_moved_over_1_Å": [], "band": [[0.0, 0.0], [0.0, 0.01], [0.5, 0.29], [0.8, 0.47], [1.2], [1.5, 0.42], [2.0, -0.31], [2.2, -0.73], [2.3, -0.94], [2.4, -0.99], [2.4, -1.0]], "moved_with_spin": false, "rise_in_the_cell's_pressure_from_start_to_top_GPa": -0.44, "estimated_change_at_a_relaxed_volume_eV": {"barrier": -0.01}}, "notes_on_the_results": {"doubts": ["At the start, a host atom lies over 1 Å from its place in the hop of the host's own atom."]}}, {"hop": 2, "cell": 1, "between_sites_of": "Mo", "barrier_eV": {"r²SCAN": 0.92, "PBEsol": 0.88, "RPBE": 0.86}, "end_over_start_eV": {"r²SCAN": -0.04, "PBEsol": 0.02, "RPBE": -0.04}, "substitution_energy_eV": {"r²SCAN": -2.3, "PBEsol": -2.02, "RPBE": -2.04}, "binding_to_the_vacancy_eV": {"r²SCAN": 1.05, "PBEsol": 1.02, "RPBE": 0.88}, "activation_over_the_host's_own_atom_eV": {"r²SCAN": -1.3, "PBEsol": -1.24, "RPBE": -1.19}, "barrier_of_the_host's_own_atom_eV": {"r²SCAN": 1.17, "PBEsol": 1.1, "RPBE": 1.17}, "vacancy's_formation_energy_with_no_guest_eV": {"r²SCAN": 1.93, "PBEsol": 2.22, "RPBE": 1.52}, "log10_of_the_hop's_rate_per_s": {"100 °C": {"r²SCAN": 0.4, "PBEsol": 1.1, "RPBE": 1.3, "spread": 0.9}, "400 °C": {"r²SCAN": 6.2, "PBEsol": 6.6, "RPBE": 6.7, "spread": 0.5}}, "in_r²SCAN": {"with_no_vacancy": {"distance_from_the_site_Å": 0.2, "neighbours": {"Mo": {"count": 9, "shortest_Å": 2.9, "mean_Å": 3.14}, "N": {"count": 6, "shortest_Å": 2.1, "mean_Å": 2.21}}, "charge_e": 2.18, "volume_Å³": 10.4, "moment_μB": 0.0}, "at_the_start": {"neighbours": {"Mo": {"count": 8, "shortest_Å": 3.01, "mean_Å": 3.2}, "N": {"count": 6, "shortest_Å": 2.12, "mean_Å": 2.25}}, "charge_e": 2.25, "volume_Å³": 11.3, "moment_μB": 0.0, "atoms_near": "N 1.79 1.14 -0.02; N -1.58 0.49 1.37; N -0.55 0.95 -1.90; N 1.10 -1.68 1.05; N -1.37 -1.70 -0.65; N 1.64 -1.16 -1.52; Mo 0.98 2.36 -1.59; Mo 2.82 -1.14 0.13; Mo -2.69 -1.22 0.84; Mo 0.23 -2.57 -1.78; Mo -1.27 2.39 1.62; Mo 1.28 2.83 1.12; Mo 1.12 -0.08 -3.17; N 0.42 1.96 2.73; Mo -1.83 2.60 -1.57"}, "at_the_top": {"neighbours": {"Mo": {"count": 7, "shortest_Å": 2.98, "mean_Å": 3.23}, "N": {"count": 5, "shortest_Å": 2.09, "mean_Å": 2.23}}, "charge_e": 2.27, "volume_Å³": 12.0, "moment_μB": 0.0, "atoms_near": "N 1.69 0.95 -0.77; N -1.97 0.59 0.49; N 1.09 -1.78 0.35; N 0.16 1.50 1.66; N -1.37 -1.73 -1.34; N -0.65 0.88 -2.73; Mo -1.48 2.47 0.76; Mo 1.14 2.79 0.34; Mo -2.79 -1.26 0.03; Mo 2.72 -1.23 -0.72; N 1.66 -1.29 -2.38; Mo 0.76 2.24 -2.21; N 0.85 -1.06 3.18; N -2.45 -1.93 1.79"}, "moving_most_across_the_top": "the guest", "at_the_end": {"neighbours": {"Mo": {"count": 9, "shortest_Å": 3.0, "mean_Å": 3.29}, "N": {"count": 5, "shortest_Å": 2.11, "mean_Å": 2.18}}, "charge_e": 2.25, "volume_Å³": 11.5, "moment_μB": 0.0}, "jump_Å": 2.01, "neighbours_left_behind": 8, "other_atoms_that_moved_over_1_Å": [], "band": [[0.0, 0.0], [0.1, 0.1], [0.4, 0.65], [0.8, 0.93], [1.1, 0.8], [1.4, 0.45], [1.7, 0.15], [1.8, 0.06], [1.9, 0.0], [2.0, -0.01], [2.0, -0.05]], "moved_with_spin": false, "rise_in_the_cell's_pressure_from_start_to_top_GPa": -0.09, "estimated_change_at_a_relaxed_volume_eV": {"barrier": 0.0}}}, {"hop": 3, "cell": 2, "between_sites_of": "Mo", "no_binding": "Beside the vacancy the guest led to an arrangement that is lower for the host's own atom too, and that gain would count as binding.", "doubts": ["Some of these results are doubtful; see the notes after them."], "barrier_eV": {"r²SCAN": 0.77, "PBEsol": 0.8, "RPBE": 0.67}, "end_over_start_eV": {"r²SCAN": -0.17, "PBEsol": -0.08, "RPBE": -0.21}, "substitution_energy_eV": {"r²SCAN": -2.23, "PBEsol": -2.16, "RPBE": -2.06}, "barrier_of_the_host's_own_atom_eV": {"r²SCAN": 1.79, "PBEsol": 1.87, "RPBE": 1.65}, "vacancy's_formation_energy_with_no_guest_eV": {"r²SCAN": 1.06, "PBEsol": 1.34, "RPBE": 0.83}, "log10_of_the_hop's_rate_per_s": {"100 °C": {"r²SCAN": 2.5, "PBEsol": 2.1, "RPBE": 3.9, "spread": 1.8}, "400 °C": {"r²SCAN": 7.4, "PBEsol": 7.2, "RPBE": 8.1, "spread": 0.9}}, "host_settled_by_eV": {"r²SCAN": 0.31}, "in_r²SCAN": {"with_no_vacancy": {"distance_from_the_site_Å": 0.2, "neighbours": {"Mo": {"count": 12, "shortest_Å": 2.76, "mean_Å": 3.2}, "N": {"count": 5, "shortest_Å": 2.17, "mean_Å": 2.29}}, "charge_e": 1.85, "volume_Å³": 12.0, "moment_μB": 0.0, "cell's_moment_μB": 0.7}, "at_the_start": {"neighbours": {"Mo": {"count": 11, "shortest_Å": 2.89, "mean_Å": 3.27}, "N": {"count": 4, "shortest_Å": 2.14, "mean_Å": 2.2}}, "charge_e": 1.93, "volume_Å³": 13.2, "moment_μB": 0.0, "cell's_moment_μB": 0.1, "atoms_near": "N -0.65 -1.84 0.87; N -0.81 0.65 -1.93; N 0.87 -1.47 -1.39; N -0.52 2.18 0.36; Mo 1.23 2.18 1.43; N 2.18 -1.53 1.26; Mo -2.44 -1.11 1.47; Mo -2.68 -0.22 -1.52; Mo 0.16 2.69 -1.53; Mo -0.19 -3.08 -0.82; Mo 2.64 -1.70 -0.61; N -2.98 0.77 0.96; Mo -0.29 -1.17 -3.05; Mo -1.80 1.99 1.98; Mo 3.15 1.38 -0.97; N 1.86 1.95 -2.35; N 1.71 0.89 3.04"}, "at_the_top": {"neighbours": {"Mo": {"count": 10, "shortest_Å": 2.95, "mean_Å": 3.27}, "N": {"count": 6, "shortest_Å": 2.11, "mean_Å": 2.39}}, "charge_e": 2.07, "volume_Å³": 12.3, "moment_μB": 0.0, "cell's_moment_μB": 0.3}, "moving_most_across_the_top": "the guest", "at_the_end": {"neighbours": {"Mo": {"count": 9, "shortest_Å": 2.75, "mean_Å": 3.09}, "N": {"count": 5, "shortest_Å": 2.08, "mean_Å": 2.24}}, "charge_e": 1.91, "volume_Å³": 12.7, "moment_μB": 0.0}, "jump_Å": 2.33, "neighbours_left_behind": 9, "other_atoms_that_moved_over_1_Å": [], "band": [[0.0, 0.0], [0.1, 0.09], [0.2, 0.03], [0.2, 0.06], [0.2, 0.08], [0.4, 0.36], [0.9], [1.4, 0.78], [2.1, 0.32], [2.2, 0.32], [2.3, -0.12]], "moved_with_spin": false, "rise_in_the_cell's_pressure_from_start_to_top_GPa": 0.06, "estimated_change_at_a_relaxed_volume_eV": {"barrier": 0.0}}, "notes_on_the_results": {"doubts": ["The host settled by 0.3 eV around this guest, so its cell is no longer quite the one that other guests met.", "At the start, a host atom lies over 1 Å from its place in the hop of the host's own atom.", "At the end, a host atom lies over 1 Å from its place in the hop of the host's own atom."]}}, {"hop": 4, "cell": 3, "between_sites_of": "Mo", "barrier_eV": {"r²SCAN": 0.47, "PBEsol": 0.61, "RPBE": 0.39}, "end_over_start_eV": {"r²SCAN": -1.69, "PBEsol": -1.71, "RPBE": -1.55}, "substitution_energy_eV": {"r²SCAN": -1.87, "PBEsol": -1.8, "RPBE": -1.85}, "binding_to_the_vacancy_eV": {"r²SCAN": 0.33, "PBEsol": 0.29, "RPBE": 0.03}, "activation_over_the_host's_own_atom_eV": {"r²SCAN": -1.01, "PBEsol": -0.88, "RPBE": -0.72}, "barrier_of_the_host's_own_atom_eV": {"r²SCAN": 1.16, "PBEsol": 1.19, "RPBE": 1.07}, "vacancy's_formation_energy_with_no_guest_eV": {"PBEsol": 1.6, "RPBE": 0.71}, "log10_of_the_hop's_rate_per_s": {"100 °C": {"r²SCAN": 6.6, "PBEsol": 4.7, "RPBE": 7.7, "spread": 3.0}, "400 °C": {"r²SCAN": 9.6, "PBEsol": 8.6, "RPBE": 10.3, "spread": 1.7}}, "in_r²SCAN": {"with_no_vacancy": {"distance_from_the_site_Å": 0.1, "neighbours": {"Mo": {"count": 8, "shortest_Å": 2.82, "mean_Å": 2.99}, "N": {"count": 5, "shortest_Å": 2.12, "mean_Å": 2.2}}, "charge_e": 1.92, "volume_Å³": 11.6, "moment_μB": 0.0, "cell's_moment_μB": 0.0}, "at_the_start": {"neighbours": {"Mo": {"count": 8, "shortest_Å": 2.79, "mean_Å": 3.1}, "N": {"count": 6, "shortest_Å": 2.08, "mean_Å": 2.3}}, "charge_e": 2.08, "volume_Å³": 11.7, "moment_μB": 0.0, "atoms_near": "N 1.02 -0.96 1.54; N -1.68 -0.20 1.33; N -1.01 -1.53 -1.23; N 1.55 1.58 0.53; N 0.28 0.62 -2.32; N -1.87 1.82 -0.49; Mo 0.25 2.55 -1.09; Mo -1.80 0.39 -2.14; Mo -0.34 0.01 2.88; Mo -2.52 -1.68 -0.08; Mo 2.44 0.29 2.14; Mo -2.40 1.69 1.49; Mo 0.05 -1.72 -2.85; N 1.69 -2.33 -1.73; Mo 0.57 2.75 1.95; N -1.80 -2.63 1.49"}, "at_the_top": {"neighbours": {"Mo": {"count": 9, "shortest_Å": 2.92, "mean_Å": 3.35}, "N": {"count": 4, "shortest_Å": 2.03, "mean_Å": 2.09}}, "charge_e": 2.2, "volume_Å³": 12.7, "moment_μB": 0.0}, "moving_most_across_the_top": "the guest", "at_the_end": {"neighbours": {"Mo": {"count": 9, "shortest_Å": 3.02, "mean_Å": 3.3}, "N": {"count": 6, "shortest_Å": 2.13, "mean_Å": 2.25}}, "charge_e": 2.31, "volume_Å³": 11.3, "moment_μB": 0.0}, "jump_Å": 2.41, "neighbours_left_behind": 9, "other_atoms_that_moved_over_1_Å": ["Mo 1.2"], "band": [[0.0, 0.0], [0.2, 0.05], [0.4, 0.15], [1.2, 0.4], [1.8, -0.3], [2.2, -1.16], [2.3, -1.43], [2.3, -1.64], [2.3, -1.97], [2.4, -1.71], [2.4, -1.86]], "band's_warnings": ["neb_end_point"], "moved_with_spin": false, "rise_in_the_cell's_pressure_from_start_to_top_GPa": 1.08, "estimated_change_at_a_relaxed_volume_eV": {"barrier": -0.01}}}], "run_times": ["r²SCAN relaxations and elastic bands in our DFT code, for a hop into a vacancy, 8 runs (111 atoms): 34 to 77 s each on one H100.", "searches for lower electronic states, and single points in r²SCAN, PBEsol and RPBE, in our DFT code, 6 runs (111 to 112 atoms): 28 to 104 s each on one H200.", "a search for paths on the learned potential PET-MAD-S 1.6, 4 runs (111 atoms): 488 to 590 s each on 4 vCPUs (Intel Xeon).", "searches for lower electronic states, and single points in r²SCAN, PBEsol and RPBE, in our DFT code, 10 runs (111 to 112 atoms): 32 to 122 s each on one H100.", "r²SCAN relaxations in our DFT code, of a guest on the host's site, 4 runs (112 atoms): 129 to 282 s each on 8 vCPUs (AMD EPYC 9755).", "r²SCAN relaxation of an element's crystal in our DFT code, 2 runs (1 to 2 atoms): 9 to 12 s each on 8 vCPUs (AMD EPYC).", "PBEsol relaxation of an element's crystal in our DFT code, 2 runs (1 to 2 atoms): 7 to 8 s each on 8 vCPUs (AMD EPYC).", "RPBE relaxation of an element's crystal in our DFT code, 2 runs (1 to 2 atoms): 6 to 9 s each on 8 vCPUs (AMD EPYC)."]}